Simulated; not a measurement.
{"formula": "Ta2MnFe", "space_group": "P4/mmm", "property": "magnetic ground state among collinear orders", "method": {"name": "r²SCAN", "program": "dft", "known_error": "On metals of V to Ni other than oxides and halides in our tests, it told rightly whether a magnet has a net moment or is an antiferromagnet in 82 of 96, made strong magnets' net moments 14% too large on average, and gave moments to 13 of 22 that have no magnetic order. Its competing phases and elements may have used any of our builds. Put on one zero, their energies agreed within 0.13 meV per atom in nine of ten, but about one magnetic run in fifty ended in another state."}, "notes": ["The moments are spins alone, and a site's is that within a sphere whose radius is about 0.4 of its atom's shortest bond.", "The values with spin–orbit coupling rest on a further run, with no atom moved and the spins started along c. All the others leave it out.", "The polarisation is averaged over about 0.1 eV.", "Moments that are too large can reverse the polarisation's sign, as they do in iron.", "r²SCAN puts the magnetic metals Cr, Fe and Co too low in energy beside many of their compounds, so one that has been made can seem unstable, most of all where that element is among its competing phases.", "In our tests r²SCAN made most magnetic metals' net moments too large, a few by over half. A weak moment can be several times too large, and even a large one may not be real."], "caution": "Some of these results are doubtful; see the notes after them.", "structure": {"cell": {"a": 3.057, "c": 6.08}, "sites": [["Ta", "2g", 0, 0, 0.2488], ["Mn", "1c", 0.5, 0.5, 0], ["Fe", "1d", 0.5, 0.5, 0.5]], "relaxed_in": "r²SCAN", "starting_structure": "a calculated one from the Alexandria database"}, "values": {"magnetic_order": "ferromagnetic", "kind_of_order_is_decided_in_this_method": true, "net_moment_μB_per_formula_unit": 0.88, "magnetisation_T": 0.18, "site_moments_μB": {"Ta": -0.11, "Mn": -0.14, "Fe": 1.51}, "spin_polarisation_at_fermi_level_percent": 61, "with_spin_orbit": {"sizes_of_spin_moments_μB": {"Fe": 1.52}, "net_spin_moment_μB_per_formula_unit": 0.9}, "without_it_on_the_same_k_points": {"sizes_of_spin_moments_μB": {"Fe": 1.51}, "net_spin_moment_μB_per_formula_unit": 0.88}, "list_of_orders": [{"order": "parallel spins", "energy_meV_per_magnetic_atom": 0}, {"order": "spins opposed in 1/4 of the Fe–Fe pairs at 3.06 Å, half at 4.32 Å and none at 6.08 Å", "energy_meV_per_magnetic_atom": 36}, {"order": "spins opposed in half of the Fe–Fe pairs at 3.06 Å, all at 4.32 Å and none at 6.08 Å", "energy_meV_per_magnetic_atom": 40}, {"order": "spins opposed in none of the Fe–Fe pairs at 3.06 Å, none at 4.32 Å and all at 6.08 Å", "energy_meV_per_magnetic_atom": 42}, {"order": "spins opposed in all of the Fe–Fe pairs at 3.06 Å, none at 4.32 Å and none at 6.08 Å", "energy_meV_per_magnetic_atom": 92}]}, "ground_state": {"method": "r²SCAN", "program": "dft", "energy_above_hull_meV_per_atom": 33}, "notes_on_the_results": {"notes": ["By their coarse meshes of k-points, the list's energies can be several meV off.", "This is the lowest state found from 18 collinear starts. The list's distances and energies, per Fe, are from rougher runs with fewer k-points, on the structure relaxed from parallel spins. With the two compared states relaxed and with the full k-points, the best other state of short period (spins opposed in half of the pairs at 3.06 Å, all at 4.32 Å and none at 6.08 Å) lies 33 meV per Fe higher. An order that turns over less often, as with two layers up and two down, or unevenly, as with one spin in four, lies closer to parallel spins, at +31 meV per Fe with the full k-points, but isn't counted as the best other state. The list leaves out further states, from +72 up."]}}